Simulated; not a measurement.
{"formula": "NaAlW2O8", "space_group": "C2/c", "property": "electric field gradients and quadrupole couplings", "method": {"name": "r²SCAN", "program": "dft", "known_error": "In our tests on 74 crystals, 83 quadrupole couplings of various elements lay typically 10% from the measured ones, and within 25% four times in five, though small ones can be far off."}, "notes": ["The gradients are for atoms at rest. Vzz is the tensor's principal value of largest size. A coupling is the size of eQVzz/h, for the isotope's tabulated quadrupole moment Q (Stone, IAEA, INDC(NDS)-0833, 2021). A site's number counts its element's sites in the structure's order.", "Spin–orbit coupling is left out, which can move the gradients at and beside W. In our tests it moved some heavy elements' by next to nothing, and Bi's in Bi₂Se₃ by over half.", "We haven't compared a gradient at W with measurement, so the known error doesn't cover it.", "The remaining notes are on the crystal's structure and ground state.", "In a wide-gap oxide of Ti, V, Nb, Ta, Mo or W, the gap in r²SCAN is typically 0 to 15% below the measured edge of absorption, by our tests."], "caution": "Some of these results are doubtful; see the notes after them.", "structure": {"cell": {"a": 9.676, "b": 5.272, "c": 13.154, "beta": 90.87}, "sites": [["Na", "4e", 0, 0.0805, 0.25], ["Al", "4a", 0, 0, 0], ["W", "8f", 0.1735, 0.4658, 0.6218], ["O", "8f", 0.0724, 0.1789, 0.6136], ["O", "8f", 0.0918, 0.2975, 0.0468], ["O", "8f", 0.1531, 0.0819, 0.4209], ["O", "8f", 0.173, 0.4188, 0.2458]], "relaxed_in": "r²SCAN", "starting_structure": "a calculated one from the Materials Cloud three-dimensional crystals database, as copied in the data set Massive Atomic Diversity"}, "values": {"sites": {"Na": {"Vzz_1e21_V_per_m2": 0.49, "asymmetry": 0.17, "isotope": "23Na", "quadrupole_coupling_size_MHz": 1.23, "highest_NQR_line_MHz": 0.617}, "Al": {"Vzz_1e21_V_per_m2": 0.6, "asymmetry": 0.34, "Vzz_axis": "towards a neighbouring O", "isotope": "27Al", "quadrupole_coupling_size_MHz": 2.14, "highest_NQR_line_MHz": 0.628}, "W": {"Vzz_1e21_V_per_m2": 13.2, "asymmetry": 0.35}, "O1": {"Vzz_1e21_V_per_m2": 3.92, "asymmetry": 0.23, "isotope": "17O", "quadrupole_coupling_size_MHz": 2.42, "highest_NQR_line_MHz": 0.72}, "O2": {"Vzz_1e21_V_per_m2": 3.75, "asymmetry": 0.48, "isotope": "17O", "quadrupole_coupling_size_MHz": 2.32, "highest_NQR_line_MHz": 0.668}, "O3": {"Vzz_1e21_V_per_m2": 4.17, "asymmetry": 0.17, "isotope": "17O", "quadrupole_coupling_size_MHz": 2.58, "highest_NQR_line_MHz": 0.77}, "O4": {"Vzz_1e21_V_per_m2": -0.6, "asymmetry": 0.88, "isotope": "17O", "quadrupole_coupling_size_MHz": 0.372, "highest_NQR_line_MHz": 0.1}}}, "ground_state": {"method": "r²SCAN", "program": "dft", "energy_above_hull_meV_per_atom": 20, "magnetic_order": "none"}, "notes_on_the_results": {"notes": ["By Löwdin's projections, Al's p orbital along the axis of Vzz holds 0.43 electrons, and the two across it 0.44 each on average. These counts move charge from anions to cations, so they compare only between sites with like neighbours, and to about 0.03 electron. In our tests an imbalance of under 0.2 electron followed the gradient poorly.", "Where the asymmetry is near 1, Vzz's sign and axis say little.", "The remaining notes are on the crystal's structure and ground state.", "The crystal lies 20 meV per atom above another structure of this formula, one built by analogy with a form of NaGaW₂O₈, in space group P2/c."]}, "run_times": {"this_property": ["r²SCAN single point with electric field gradients (24 atoms, 120 k-points): 8 s on 16 vCPUs (AMD EPYC).", "r²SCAN single point (24 atoms, 120 k-points): 12 s on 16 vCPUs (AMD EPYC).", "Together these used 5.3 vCPU-minutes."]}}